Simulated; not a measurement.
{"formula": "Sr2Ni5B4", "space_group": "C2/m", "property": "plasma frequency and Fermi velocity", "method": {"name": "r²SCAN", "program": "The DFT code and BoltzTraP2 26.3.1", "known_error": "In our tests on 28 metals, its plasma frequencies missed the measured ones by 13% in the median and were mostly too high, most of all in the magnets Fe and FeSn, at 1.7 and 2.6 times the measured."}, "notes": ["BoltzTraP2 interpolated the bands from 9451 irreducible k-points. The sums over the Fermi surface are at 300 K, without spin–orbit coupling. The plasma frequency is Drude's, unscreened. All electrons are taken to have one mean free path λ, which isn't calculated. Correlations that make electrons heavier are left out."], "structure": {"cell": {"a": 9.792, "b": 5.078, "c": 6.858, "beta": 125.03}, "sites": [["Sr", "4i", 0.2807, 0, 0.8705], ["Ni", "2a", 0, 0, 0], ["Ni", "8j", 0.0821, 0.2453, 0.3842], ["B", "4i", 0.2199, 0, 0.333], ["B", "4i", 0.4048, 0, 0.3704]], "relaxed_in": "r²SCAN", "starting_structure": "a calculated one from the Alexandria database"}, "values": {"plasma_frequency_eV": 2.76, "rms_fermi_velocity_1e5_m_per_s": 3.09, "resistivity_times_mean_free_path_1e-16_ohm_m2": 21.6, "lowest_plasma_frequency_eV": 1.74, "highest_plasma_frequency_eV": 3.47, "resistivity_times_mean_free_path_along_best_axis_1e-16_ohm_m2": 13.7, "resistivity_times_mean_free_path_along_worst_axis_1e-16_ohm_m2": 43.7}, "ground_state": {"method": "r²SCAN", "program": "dft", "energy_above_hull_meV_per_atom": 84, "magnetic_order": "none"}, "notes_on_the_results": {"notes": ["The plasma frequency is 3.47 eV at 6° from a, 2.77 along b and 1.74 at 6° from the normal to the ab plane, with a root mean square of 2.76. On their own k-mesh, these sums have 0.39 states per eV and atom at the Fermi level.", "The resistivity times λ is 13.7 × 10⁻¹⁶ Ω m² at 6° from a, 23.4 along b and 43.7 at 6° from the normal to the ab plane, with a harmonic mean of 21.6."]}, "run_times": {"this_property": ["r²SCAN single point with band energies, 18 runs (11 atoms, 320 k-points): from 9 s (bands at 160 k-points) to 26 s (bands at 1,181 k-points) on 16 vCPUs (AMD EPYC), summing to 5.7 min.", "BoltzTraP2, band interpolation and Boltzmann transport, 4 runs (11 atoms, 5 bands): from 3 s (160 irreducible k-points) to 57 s (3,128 irreducible k-points) on 4 vCPUs (AMD EPYC), summing to 70 s.", "BoltzTraP2, band interpolation and Boltzmann transport (11 atoms, 5 bands, 9,451 irreducible k-points): 3.4 min on 32 vCPUs (AMD EPYC).", "Together these used 3.4 vCPU-hours."]}}